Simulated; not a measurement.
{"series": "Responses to fields and strains: HfO2 with 2 X on cation sites and 2 anion vacancies, in a cell of 32 formula units, as a (111) film at 0% strain", "what_changes": "the element X", "about": "These values are gathered from the members' own records, and the series may have further members that aren't given here. A pair of members is compared in the methods that have both. The methods disagree on it if two put it in opposite orders, each by more than any stated margin, and it's otherwise too close to tell if one is within that margin. Signs are counted likewise. A percentage is null where the mean size is within the margin. Agreement between methods doesn't show that they're right.", "quantities": [{"quantity": "the polar phase's static permittivity normal to the film", "methods_and_checks": ["DFT, for one domain at 0 K, from structures that the learned potential PET-MAD proposed. Each functional has its own relaxations. Against measurements, the static permittivity of stress-free cells in r²SCAN+rVV10 had errors of −31 to +145% (8 values) in HfO2 and its alloys and −11 to +27% (6 values) in ZrO2 and its alloys."], "members": [{"member": "Sr", "r²SCAN+rVV10": 22.0, "r²SCAN": 22.9, "PBEsol": 23.4, "LDA": 22.0}, {"member": "Mg", "r²SCAN+rVV10": 21.1, "r²SCAN": 21.5, "PBEsol": 22.4, "LDA": 21.4}, {"member": "Ca", "r²SCAN+rVV10": 21.2, "r²SCAN": 21.8, "PBEsol": 22.5, "LDA": 21.4}, {"member": "Ba", "r²SCAN+rVV10": 22.2, "r²SCAN": 23.3, "PBEsol": 23.8, "LDA": 22.3}], "agreement": {"margin": 0.2, "all methods": {"on_each_member's_sign": {"agree": 4, "disagree": 0}, "on_each_pair's_order": {"agree": 4, "disagree": 0, "too_close_to_tell": 2}}, "r²SCAN against r²SCAN+rVV10": {"on_each_member's_sign": {"agree": 4, "disagree": 0}, "on_each_pair's_order": {"agree": 4, "disagree": 0, "too_close_to_tell": 2}, "mean_difference": 0.75, "mean_absolute_difference_as_percent_of_the_mean_size": 3.5, "mean_absolute_difference_in_changes_between_members_as_percent_of_their_mean_size": 58.5}, "PBEsol against r²SCAN+rVV10": {"on_each_member's_sign": {"agree": 4, "disagree": 0}, "on_each_pair's_order": {"agree": 4, "disagree": 0, "too_close_to_tell": 2}, "mean_difference": 1.4, "mean_absolute_difference_as_percent_of_the_mean_size": 6.5, "mean_absolute_difference_in_changes_between_members_as_percent_of_their_mean_size": 24.4}, "LDA against r²SCAN+rVV10": {"on_each_member's_sign": {"agree": 4, "disagree": 0}, "on_each_pair's_order": {"agree": 4, "disagree": 0, "too_close_to_tell": 2}, "mean_difference": 0.15, "mean_absolute_difference_as_percent_of_the_mean_size": 0.7, "mean_absolute_difference_in_changes_between_members_as_percent_of_their_mean_size": 24.4}}}, {"quantity": "the polar phase's e33, in C/m²", "methods_and_checks": ["DFT, for one domain at 0 K, from structures that the learned potential PET-MAD proposed. Each functional has its own relaxations. Signs are for an axis along the polarisation, as counted from the fluorite structure. This quantity wasn't checked against measurements in HfO2 or ZrO2."], "members": [{"member": "Sr", "r²SCAN": -1.24, "PBEsol": -1.29, "LDA": -1.46}, {"member": "Mg", "r²SCAN": -0.87, "PBEsol": -0.93, "LDA": -1.04}, {"member": "Ca", "r²SCAN": -1.02, "PBEsol": -1.07, "LDA": -1.2}, {"member": "Ba", "r²SCAN": -1.37, "PBEsol": -1.45, "LDA": -1.64}]}, {"quantity": "the polar phase's d33 with its plane clamped, in pm/V", "methods_and_checks": ["DFT, for one domain at 0 K, from structures that the learned potential PET-MAD proposed. Each functional has its own relaxations. Signs are for an axis along the polarisation, as counted from the fluorite structure. This quantity wasn't checked against measurements in HfO2 or ZrO2."], "members": [{"member": "Sr", "r²SCAN": -3.72, "PBEsol": -3.1, "LDA": -2.52}, {"member": "Mg", "r²SCAN": -1.04, "PBEsol": -0.79, "LDA": -0.29}, {"member": "Ca", "r²SCAN": -2.01, "PBEsol": -1.7, "LDA": -1.28}, {"member": "Ba", "r²SCAN": -4.79, "PBEsol": -4.17, "LDA": -3.35}]}, {"quantity": "the tetragonal phase's static permittivity normal to the film, with its fourfold axis at about 55° to the film's normal", "methods_and_checks": ["DFT, for one domain at 0 K, from structures that the learned potential PET-MAD proposed. Each functional has its own relaxations. Against measurements, the static permittivity of stress-free cells in r²SCAN+rVV10 had errors of −31 to +145% (8 values) in HfO2 and its alloys and −11 to +27% (6 values) in ZrO2 and its alloys."], "members": [{"member": "Sr", "note": "In every method the tetragonal cell has distorted with the cell's own period, and only 31 to 36% of the Hf and Zr that could have eight bonds keep them. That can halve its permittivity. The tetragonal phase's ions don't respond linearly to fields of ±1 MV/cm in r²SCAN+rVV10, so its linear values may hold only for much smaller ones.", "r²SCAN+rVV10": 34.3, "LDA": 30.2}, {"member": "Mg", "note": "In every method the tetragonal cell has distorted with the cell's own period, and only 62% of the Hf and Zr that could have eight bonds keep them. That can halve its permittivity.", "r²SCAN+rVV10": 36.0, "r²SCAN": 50.2, "PBEsol": 40.3, "LDA": 31.8}, {"member": "Ca", "note": "In every method the tetragonal cell has distorted with the cell's own period, and only 27 to 40% of the Hf and Zr that could have eight bonds keep them. That can halve its permittivity.", "r²SCAN+rVV10": 27.4, "r²SCAN": 27.2, "PBEsol": 29.0, "LDA": 32.0}, {"member": "Ba", "note": "In every method the tetragonal cell has distorted with the cell's own period, and only 36% of the Hf and Zr that could have eight bonds keep them. That can halve its permittivity.", "r²SCAN+rVV10": 28.4, "r²SCAN": 29.2, "PBEsol": 29.9, "LDA": 28.2}], "agreement": {"margin": 0.3, "all methods": {"on_each_member's_sign": {"agree": 4, "disagree": 0}, "on_each_pair's_order": {"agree": 3, "disagree": 2, "too_close_to_tell": 1}}, "LDA against r²SCAN+rVV10": {"on_each_member's_sign": {"agree": 4, "disagree": 0}, "on_each_pair's_order": {"agree": 3, "disagree": 2, "too_close_to_tell": 1}, "mean_difference": -0.975, "mean_absolute_difference_as_percent_of_the_mean_size": 10.4, "mean_absolute_difference_in_changes_between_members_as_percent_of_their_mean_size": 95.6}, "r²SCAN against r²SCAN+rVV10": {"on_each_member's_sign": {"agree": 3, "disagree": 0}, "on_each_pair's_order": {"agree": 3, "disagree": 0}, "mean_difference": 4.93, "mean_absolute_difference_as_percent_of_the_mean_size": 16.6, "mean_absolute_difference_in_changes_between_members_as_percent_of_their_mean_size": 167.4}, "PBEsol against r²SCAN+rVV10": {"on_each_member's_sign": {"agree": 3, "disagree": 0}, "on_each_pair's_order": {"agree": 3, "disagree": 0}, "mean_difference": 2.47, "mean_absolute_difference_as_percent_of_the_mean_size": 8.1, "mean_absolute_difference_in_changes_between_members_as_percent_of_their_mean_size": 32.6}}}, {"quantity": "the monoclinic phase's static permittivity normal to the film, with its long axis (when stress-free) at about 55° to the film's normal, its twofold axis at about 55° to the film's normal and the normal within its acute angle", "methods_and_checks": ["DFT, for one domain at 0 K, from structures that the learned potential PET-MAD proposed. Each functional has its own relaxations. Against measurements, the static permittivity of stress-free cells in r²SCAN+rVV10 had errors of −31 to +145% (8 values) in HfO2 and its alloys and −11 to +27% (6 values) in ZrO2 and its alloys."], "members": [{"member": "Sr", "note": "In every method the monoclinic cell lies 33 to 38% of the way from the pure phase to the tetragonal phase, so its permittivity can be far from an undistorted one's.", "r²SCAN+rVV10": 20.1, "r²SCAN": 19.1, "PBEsol": 20.0}, {"member": "Mg", "note": "In every method the monoclinic cell lies 31 to 42% of the way from the pure phase to the tetragonal phase, so its permittivity can be far from an undistorted one's.", "r²SCAN+rVV10": 21.3, "r²SCAN": 20.6, "PBEsol": 21.1, "LDA": 23.3}, {"member": "Ba", "note": "In every method the monoclinic cell lies 31 to 39% of the way from the pure phase to the tetragonal phase, so its permittivity can be far from an undistorted one's.", "r²SCAN+rVV10": 21.1, "r²SCAN": 20.0, "PBEsol": 21.0, "LDA": 28.1}], "agreement": {"margin": 0.2, "all methods": {"on_each_member's_sign": {"agree": 3, "disagree": 0}, "on_each_pair's_order": {"agree": 2, "disagree": 1}}, "r²SCAN against r²SCAN+rVV10": {"on_each_member's_sign": {"agree": 3, "disagree": 0}, "on_each_pair's_order": {"agree": 2, "disagree": 0, "too_close_to_tell": 1}, "mean_difference": -0.933, "mean_absolute_difference_as_percent_of_the_mean_size": 4.5, "mean_absolute_difference_in_changes_between_members_as_percent_of_their_mean_size": 33.3}, "PBEsol against r²SCAN+rVV10": {"on_each_member's_sign": {"agree": 3, "disagree": 0}, "on_each_pair's_order": {"agree": 2, "disagree": 0, "too_close_to_tell": 1}, "mean_difference": -0.133, "mean_absolute_difference_as_percent_of_the_mean_size": 0.6, "mean_absolute_difference_in_changes_between_members_as_percent_of_their_mean_size": 8.3}, "LDA against r²SCAN+rVV10": {"on_each_member's_sign": {"agree": 2, "disagree": 0}, "on_each_pair's_order": {"agree": 0, "disagree": 0, "too_close_to_tell": 1}, "mean_difference": 4.5, "mean_absolute_difference_as_percent_of_the_mean_size": 21.2, "mean_absolute_difference_in_changes_between_members_as_percent_of_their_mean_size": null}}}]}